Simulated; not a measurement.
{"series": "Core levels after a step on α-cristobalite SiO₂(101) with 4.9 single silanols per nm²: HfCp(NMe₂)₃ binds at O–H and loses L as HL", "what_changes": "which ligand L reacts", "about": "These values are gathered from the members' own records, and the series may have further members that aren't given here. A pair of members is compared in the methods that have both. The methods disagree on it if two put it in opposite orders, each by more than any stated margin, and it's otherwise too close to tell if one is within that margin. Signs are counted likewise. A percentage is null where the mean size is within the margin. Agreement between methods doesn't show that they're right.", "quantities": [{"quantity": "Hf 4f7/2 binding energy from the clean face's vacuum level, in eV", "methods_and_checks": ["Plane-wave PAW DFT in VASP 6.6.1, as the difference of total energies with and without a core hole, corrected on a surface for the hole's periodic images. Each functional takes the same structure, which r²SCAN+rVV10 in our DFT code relaxed, mostly from a learned potential's proposal. Each element's binding energies are tied to one measured line, so the functionals' agreement on their size shows little, and it's their changes between members that test them. The runs have a frozen core, and on our test molecules r²SCAN's 2p shifts of Al, Si, P and S were on average 6 to 7% larger than all-electron PySCF's, by up to 0.6 eV, and some metals' were off by as large a share or more. A small shift whose initial- and final-state parts nearly cancel can be off by a larger one. A member with unlike atoms of an element gives the sort that its note names. Unless the quantity names an element, that atom can be of another element from one member to the next, as the one that binds comes first. Outside metals each face has its own zero, its vacuum level, so a change of binding energy between faces includes that of their potentials, and spectra wouldn't show it as it stands. Members can differ in their site and coverage, and their own records have the known errors."], "members": [{"member": "Cp", "note": "4f7/2 of Hf in C6H18HfN3, bonded to 3 N, and to 2 O of the surface; its own record has a doubt; its sort is unchecked against measurements", "r²SCAN": 21.03, "HSE06": 21.04, "PBEsol": 20.72}, {"member": "NMe₂", "note": "4f7/2 of Hf in C9H17HfN2, bonded to 2 N and 5 C, and to O of the surface; its sort is unchecked against measurements", "r²SCAN": 21.33, "HSE06": 21.27, "PBEsol": 21.02}], "agreement": {"margin": 0.1, "all methods": {"on_each_member's_sign": {"agree": 2, "disagree": 0}, "on_each_pair's_order": {"agree": 1, "disagree": 0}}, "HSE06 against r²SCAN": {"on_each_member's_sign": {"agree": 2, "disagree": 0}, "on_each_pair's_order": {"agree": 1, "disagree": 0}, "mean_difference": -0.025, "mean_absolute_difference_as_percent_of_the_mean_size": 0.2, "mean_absolute_difference_in_changes_between_members_as_percent_of_their_mean_size": 23.3}, "PBEsol against r²SCAN": {"on_each_member's_sign": {"agree": 2, "disagree": 0}, "on_each_pair's_order": {"agree": 1, "disagree": 0}, "mean_difference": -0.31, "mean_absolute_difference_as_percent_of_the_mean_size": 1.5, "mean_absolute_difference_in_changes_between_members_as_percent_of_their_mean_size": 0.0}}}, {"quantity": "N 1s binding energy from the clean face's vacuum level, in eV", "methods_and_checks": ["Plane-wave PAW DFT in VASP 6.6.1, as the difference of total energies with and without a core hole, corrected on a surface for the hole's periodic images. Each functional takes the same structure, which r²SCAN+rVV10 in our DFT code relaxed, mostly from a learned potential's proposal. Each element's binding energies are tied to one measured line, so the functionals' agreement on their size shows little, and it's their changes between members that test them. The runs have a frozen core, and on our test molecules r²SCAN's 2p shifts of Al, Si, P and S were on average 6 to 7% larger than all-electron PySCF's, by up to 0.6 eV, and some metals' were off by as large a share or more. A small shift whose initial- and final-state parts nearly cancel can be off by a larger one. A member with unlike atoms of an element gives the sort that its note names. Unless the quantity names an element, that atom can be of another element from one member to the next, as the one that binds comes first. Outside metals each face has its own zero, its vacuum level, so a change of binding energy between faces includes that of their potentials, and spectra wouldn't show it as it stands. Members can differ in their site and coverage, and their own records have the known errors."], "members": [{"member": "Cp", "note": "1s of N in C6H18HfN3, bonded to 2 C and Hf; its own record has a doubt; its sort is unchecked against measurements", "r²SCAN": 403.12, "HSE06": 403.16, "PBEsol": 403.3}, {"member": "NMe₂", "note": "1s of N in C9H17HfN2, bonded to 2 C and Hf; its sort is unchecked against measurements", "r²SCAN": 403.52, "HSE06": 403.58, "PBEsol": 403.69}], "agreement": {"margin": 0.1, "all methods": {"on_each_member's_sign": {"agree": 2, "disagree": 0}, "on_each_pair's_order": {"agree": 1, "disagree": 0}}, "HSE06 against r²SCAN": {"on_each_member's_sign": {"agree": 2, "disagree": 0}, "on_each_pair's_order": {"agree": 1, "disagree": 0}, "mean_difference": 0.05, "mean_absolute_difference_as_percent_of_the_mean_size": 0.0, "mean_absolute_difference_in_changes_between_members_as_percent_of_their_mean_size": 5.0}, "PBEsol against r²SCAN": {"on_each_member's_sign": {"agree": 2, "disagree": 0}, "on_each_pair's_order": {"agree": 1, "disagree": 0}, "mean_difference": 0.175, "mean_absolute_difference_as_percent_of_the_mean_size": 0.0, "mean_absolute_difference_in_changes_between_members_as_percent_of_their_mean_size": 2.5}}}, {"quantity": "C 1s binding energy from the clean face's vacuum level, in eV", "methods_and_checks": ["Plane-wave PAW DFT in VASP 6.6.1, as the difference of total energies with and without a core hole, corrected on a surface for the hole's periodic images. Each functional takes the same structure, which r²SCAN+rVV10 in our DFT code relaxed, mostly from a learned potential's proposal. Each element's binding energies are tied to one measured line, so the functionals' agreement on their size shows little, and it's their changes between members that test them. The runs have a frozen core, and on our test molecules r²SCAN's 2p shifts of Al, Si, P and S were on average 6 to 7% larger than all-electron PySCF's, by up to 0.6 eV, and some metals' were off by as large a share or more. A small shift whose initial- and final-state parts nearly cancel can be off by a larger one. A member with unlike atoms of an element gives the sort that its note names. Unless the quantity names an element, that atom can be of another element from one member to the next, as the one that binds comes first. Outside metals each face has its own zero, its vacuum level, so a change of binding energy between faces includes that of their potentials, and spectra wouldn't show it as it stands. Members can differ in their site and coverage, and their own records have the known errors."], "members": [{"member": "Cp", "note": "1s of C in C6H18HfN3, bonded to 3 H and N; its own record has a doubt; its sort is unchecked against measurements", "r²SCAN": 290.79, "HSE06": 290.81, "PBEsol": 290.75}, {"member": "NMe₂", "note": "1s of C in C9H17HfN2, bonded to 3 H and N; its sort is unchecked against measurements", "r²SCAN": 291.12, "HSE06": 291.14, "PBEsol": 291.08}], "agreement": {"margin": 0.1, "all methods": {"on_each_member's_sign": {"agree": 2, "disagree": 0}, "on_each_pair's_order": {"agree": 1, "disagree": 0}}, "HSE06 against r²SCAN": {"on_each_member's_sign": {"agree": 2, "disagree": 0}, "on_each_pair's_order": {"agree": 1, "disagree": 0}, "mean_difference": 0.02, "mean_absolute_difference_as_percent_of_the_mean_size": 0.0, "mean_absolute_difference_in_changes_between_members_as_percent_of_their_mean_size": 0.0}, "PBEsol against r²SCAN": {"on_each_member's_sign": {"agree": 2, "disagree": 0}, "on_each_pair's_order": {"agree": 1, "disagree": 0}, "mean_difference": -0.04, "mean_absolute_difference_as_percent_of_the_mean_size": 0.0, "mean_absolute_difference_in_changes_between_members_as_percent_of_their_mean_size": 0.0}}}, {"quantity": "shift from the substrate's own line, of a surface atom that the species has changed, in eV", "methods_and_checks": ["Plane-wave PAW DFT in VASP 6.6.1, as the difference of total energies with and without a core hole, corrected on a surface for the hole's periodic images. Each functional takes the same structure, which r²SCAN+rVV10 in our DFT code relaxed, mostly from a learned potential's proposal. Each element's binding energies are tied to one measured line, so the functionals' agreement on their size shows little, and it's their changes between members that test them. The runs have a frozen core, and on our test molecules r²SCAN's 2p shifts of Al, Si, P and S were on average 6 to 7% larger than all-electron PySCF's, by up to 0.6 eV, and some metals' were off by as large a share or more. A small shift whose initial- and final-state parts nearly cancel can be off by a larger one. A member with unlike atoms of an element gives the sort that its note names. Unless the quantity names an element, that atom can be of another element from one member to the next, as the one that binds comes first. Outside metals each face has its own zero, its vacuum level, so a change of binding energy between faces includes that of their potentials, and spectra wouldn't show it as it stands. Members can differ in their site and coverage, and their own records have the known errors."], "members": [{"member": "Cp", "note": "1s of surface O bonded to Si, and to Hf of the species; its own record has a doubt; its sort is unchecked against measurements", "r²SCAN": -1.59, "HSE06": -1.59, "PBEsol": -1.53}, {"member": "NMe₂", "note": "1s of surface O bonded to Si, and to Hf of the species; its sort is unchecked against measurements", "r²SCAN": -1.44, "HSE06": -1.46, "PBEsol": -1.38}], "agreement": {"margin": 0.1, "all methods": {"on_each_member's_sign": {"agree": 2, "disagree": 0}, "on_each_pair's_order": {"agree": 1, "disagree": 0}}, "HSE06 against r²SCAN": {"on_each_member's_sign": {"agree": 2, "disagree": 0}, "on_each_pair's_order": {"agree": 1, "disagree": 0}, "mean_difference": -0.01, "mean_absolute_difference_as_percent_of_the_mean_size": 0.7, "mean_absolute_difference_in_changes_between_members_as_percent_of_their_mean_size": 13.3}, "PBEsol against r²SCAN": {"on_each_member's_sign": {"agree": 2, "disagree": 0}, "on_each_pair's_order": {"agree": 1, "disagree": 0}, "mean_difference": 0.06, "mean_absolute_difference_as_percent_of_the_mean_size": 4.0, "mean_absolute_difference_in_changes_between_members_as_percent_of_their_mean_size": 0.0}}}]}